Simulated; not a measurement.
{"formula": "MgSnGeO5", "space_group": "C2/c", "property": "orbital make-up of the electronic states", "method": {"name": "r²SCAN, with Löwdin's projections of the states", "program": "our DFT code", "known_error": "In our tests on 61 crystals, our DFT code and VASP agreed within 0.05 eV on a centre and 1 point on a share nine times in ten, but another choice of orbitals often changes a share by 10 to 60% of itself, and typically moves a centre by 0.1 eV, or by 0.3 for an early metal's d and 0.7 for a metal's p."}, "notes": ["Our DFT code projects the states on free atoms' orbitals, made orthogonal by Löwdin's method, and our own script averages over energy, so counts and shares are approximate.", "A shell's centre is the mean energy of the middle 80% of its filled states, over all its element's atoms, and its marks are the means around their 10% and 90% points. Its count includes its share of the bonds, so a formally empty shell has one too.", "What a shell has below the lowest energy that is counted, as in the 2s bands of N, O and F, is left out, so its count can be short.", "Energies are from the valence-band top, and states are counted down to −12 eV, or −17 for Sn 5s and Ge 4s. A shell may have gaps between its marks, so its centre is a mean and needn't be a level. Weight in a distant band can pull a mark far out, and the centre too.", "The shares of the highest filled and the lowest empty state are means over any states that are degenerate with them. Those within 0.3 eV can differ, since a flatter band nearby can outweigh that state.", "These states are calculated without spin–orbit coupling, which would split Sn 5p.", "The remaining notes are on the crystal's structure and ground state.", "The gap in r²SCAN is typically 20 to 30% too narrow, by our tests."], "caution": "Some of these results are doubtful; see the notes after them.", "values": {"filled_shells": {"Sn 5s": {"electrons_per_atom": 0.6, "centre_eV": -6.66, "lower_mark_eV": -8.7, "upper_mark_eV": -4.1}, "Sn 5p": {"electrons_per_atom": 0.9, "centre_eV": -4.03, "lower_mark_eV": -6.1, "upper_mark_eV": -2.0}, "Ge 4s": {"electrons_per_atom": 0.5, "centre_eV": -7.31, "lower_mark_eV": -8.1, "upper_mark_eV": -5.2}, "Ge 4p": {"electrons_per_atom": 1.0, "centre_eV": -4.28, "lower_mark_eV": -5.8, "upper_mark_eV": -2.4}, "O 2p": {"electrons_per_atom": 5.1, "centre_eV": -2.52, "lower_mark_eV": -5.7, "upper_mark_eV": -0.7}}, "shares_within_0.3_eV_of_the_valence_band_top_percent": {"O 2p": 97, "Sn 5p": 1, "the rest": 2}, "shares_within_0.3_eV_of_the_conduction_band_bottom_percent": {"Sn 5s": 21, "Ge 4s": 13, "O 2p": 12, "Sn 5p": 1, "the rest": 53}, "shares_of_the_highest_filled_state_percent": {"O 2p": 98, "the rest": 2}, "shares_of_the_lowest_empty_state_percent": {"Sn 5s": 21, "Ge 4s": 13, "O 2p": 9, "the rest": 57}}, "structure": {"cell": {"a": 6.518, "b": 8.742, "c": 7.263, "beta": 113.24}, "sites": [["Mg", "4e", 0, 0.3329, 0.25], ["Sn", "4a", 0, 0, 0], ["Ge", "4e", 0, 0.6787, 0.25], ["O", "4e", 0, 0.1021, 0.25], ["O", "8f", 0.1407, 0.2026, 0.644], ["O", "8f", 0.1679, 0.4517, 0.9278]], "relaxed_in": "r²SCAN", "starting_structure": "a calculated one from the Alexandria database"}, "ground_state": {"method": "r²SCAN", "program": "our DFT code", "energy_above_hull_meV_per_atom": 105, "magnetic_order": "none"}, "notes_on_the_results": {"notes": ["The rest of the states lies in shells that aren't named, such as most elements' outer s, or in no orbital, as between the atoms. At the conduction-band bottom it is so large that the named shells are a poor description. Most metals' empty p shells aren't projected on, so their neighbours' counts and shares take in part of that weight."]}, "run_times": {"this_property": ["Our DFT code, r²SCAN single point with density of states (16 atoms, 100 k-points, 1,089-point k-mesh for the density of states): 18 s on 16 vCPUs (AMD EPYC)."]}}